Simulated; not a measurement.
{"formula": "CePdBi", "space_group": "F-43m", "property": "electronic permittivity and Born charges", "method": {"name": "HSE06 perturbation theory, with the ions held, on the structure from r²SCAN+rVV10, in its magnetic order and averaged over that order's domains", "program": "dft", "known_error": "In our tests of HSE06 on 15 magnetic insulators, beside four in which it gave no value or didn't finish, the electronic permittivity was typically 6% from the measured one, and no crystal's mean error was much over 10%, except in two compounds of Eu, whose values were 20 and 51% too high."}, "notes": ["The indices and the reflectance, at normal incidence, hold well below the gap and above the vibrations, and the polarisability is by Clausius and Mossotti's relation.", "The structure's stability wasn't tested in HSE06.", "The values leave out spin–orbit coupling.", "The remaining notes are on the crystal's structure and ground state.", "r²SCAN leaves the 4f electron of trivalent Ce at the Fermi level, which can make an insulator a metal. A partly filled 4f shell has several states in r²SCAN, and a calculation can end in one that is up to 0.1 eV per atom above the lowest.", "In our tests on intermetallic compounds and pnictides of trivalent Ce, HSE06 narrowed the gap in over a third, and widened it in most others. So the gap in r²SCAN+rVV10 can be too wide as well as too narrow.", "With spin–orbit coupling a gap in r²SCAN+rVV10 is usually too narrow, so it needn't be nearer the real one than the gap without.", "r²SCAN+rVV10 can choose the wrong magnetic order, or give one to a crystal that really has none."], "caution": "Some of these results are doubtful; see the notes after them.", "values": {"electronic_permittivity": 17.0, "refractive_index": 4.12, "principal_refractive_indices": [4.12, 4.12, 4.12], "birefringence": 0.0, "reflectance_below_the_gap": 0.371, "electronic_polarisability_Å3_per_formula_unit": 16.0, "electronic_permittivity_tensor": [[17.0, 0, 0], [0, 17.0, 0], [0, 0, 17.0]], "born_charges_e": [{"site": "Ce", "mean": 2.57}, {"site": "Pd", "mean": -1.31}, {"site": "Bi", "mean": -1.26}]}, "structure": {"cell": {"a": 6.827}, "sites": [["Ce", "4a", 0, 0, 0], ["Pd", "4c", 0.25, 0.25, 0.25], ["Bi", "4b", 0.5, 0.5, 0.5]], "relaxed_in": "r²SCAN+rVV10", "starting_structure": "a calculated one from the Materials Project"}, "ground_state": {"method": "r²SCAN+rVV10", "program": "dft", "energy_above_hull_meV_per_atom": 0, "magnetic_order": "antiferromagnetic", "kind_of_order_is_decided_in_this_method": false}, "notes_on_the_results": {"notes": ["Where the gap without exact exchange is narrow or closed, as it is here, HSE06's electronic permittivity can be far off.", "The remaining notes are on the crystal's structure and ground state.", "The magnetic order is undecided, since the lowest states are too close to rank with confidence.", "The gap depends on the order: in r²SCAN+rVV10 and on the same k-points, another state, with a net moment of 1.0 μB per formula unit, has a gap that is 0.14 eV narrower."]}, "run_times": {"this_property": ["HSE06 single point (6 atoms, 49 k-points, spin-polarised): 95 s on 16 vCPUs (AMD EPYC).", "HSE06 DFPT permittivity and Born charges with their ground state (6 atoms, 49 k-points, 576-point non-uniform k-mesh for the field's response in a reduced basis, 3×3×3 k-mesh for the exact exchange in that response, spin-polarised): 20 min on 32 vCPUs (AMD EPYC).", "Together these used 11 vCPU-hours."]}}